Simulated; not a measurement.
{"title": "an adsorbed WOCl taking Cl from the terrace, and leaving as WOCl₂, on W(110) with 6 Cl on the cell's terrace", "sort": "a metal adatom's uptake of a ligand, and its desorption", "process": "chemical etching, by neutral molecules or atoms in a vacuum, with no ions, light or solvent", "equation": "*WOCl + *Cl → WOCl₂(g)", "notation": "A star marks an atom or group that is bound to the metal, and (g) one molecule in the gas. The adatom is written with every ligand that touches it, whether or not that also touches the terrace.", "surface": "W(110), with one W adatom as *WOCl, and 6 further Cl on the terrace in each cell (5.3 per nm²). A learned potential relaxed 240 arrangements, and DFT 3 of the lowest that have just those ligands on the adatom, a further Cl near it and a whole terrace. The lowest that kept those ligands and the terrace in DFT is used, and another form may be lower.", "series": [{"series": "A metal's adatom takes a ligand from the terrace and desorbs (the element that it takes: Cl; the atoms of that element that it already has: 1; its other ligands, which are O atoms: 1; the atoms of that element on the cell's terrace: 6)", "what_changes": "the metal and its face", "here": "W on W(110)"}, {"series": "A metal's adatom takes a ligand from the terrace and desorbs (the metal and its face: W on W(110); the element that it takes: Cl; its other ligands, which are O atoms: 1; the atoms of that element on the cell's terrace: 6)", "what_changes": "the atoms of that element that it already has", "here": 1}, {"series": "A metal's adatom takes a ligand from the terrace and desorbs (the metal and its face: W on W(110); the element that it takes: Cl; the atoms of that element that it already has: 1; the atoms of that element on the cell's terrace: 6)", "what_changes": "its other ligands, which are O atoms", "here": 1}, {"series": "A metal's adatom takes a ligand from the terrace and desorbs (the metal and its face: W on W(110); the element that it takes: Cl; the atoms of that element that it already has: 1; its other ligands, which are O atoms: 1)", "what_changes": "the atoms of that element on the cell's terrace", "here": 6}], "method": {"slab": "The slab was cut from the bulk crystal, with 4 atomic layers. The lowest 2 are held at the bulk's places. For this record DFT relaxed all but the 32 held atoms of the slab's 73 (W₆₅OCl₇), in a periodic cell of 10.95 by 10.95 Å at 109° (1.13 nm²) that is 22.5 Å high.", "dft": "Plane-wave PAW DFT, with a cutoff of 540 eV (around which the plane waves fade out), a 3×3 mesh of k-points centred on Γ, Gaussian smearing of 0.2 eV and a dipole correction. Each gas is one molecule in a box, at the same cutoff. Structures were converged on r²SCAN+rVV10's own forces, to 0.03 eV/Å unless a doubt says otherwise, by our optimiser, in which a learned potential only chooses the next point. Each energy is then a single point with a search for lower electronic states, magnetic ones included. The values in rev-vdW-DF2 and RPBE are such single points on r²SCAN+rVV10's structures, and not those methods' own minima or saddles. RPBE has no dispersion term, so can put a state that dispersion binds, as it does a large adsorbed molecule, far too high.", "search": "Paths were searched with the potential PET-MAD (PET-MAD-S 1.6, learned from r²SCAN without spin), with D3(BJ) added. From 8 choices of reacting atoms it relaxed 385 poses with the bonds half made, tried to climb from 22 of them to saddles, and drove the bonds from 40 other starts, and found 55 paths, repeats included. The choices were of these sorts: with Cl pulled along the terrace; with Cl pulled off the terrace. 4 of the lowest paths were then tried in DFT. The record gives the lowest, preferring those without side reactions. Each saddle has a negative curvature in DFT, and was followed down on both sides. A lower path, or another reaction altogether, may exist. Beside those counts, a second search from 56 new starts, with another learned potential, offered DFT two further paths. The path that is given came from it. A further search with the first potential set a terrace's Cl down all around the group, and pulled it in from 8 places where it came to rest. That gave no path, or none that looked clearly better, for DFT to follow. Lastly, a learned potential tried 230 hops, turns and uptakes, in search of a lower route, with any minima that the terrace's symmetry or an exchange of like atoms relates taken as one. That gave none.", "zero_point_terms": "They are harmonic, from the vibrations of 9 atoms at and around the reacting bonds, with all the others held.", "warnings": "The optimiser's points go through the program's interface for dynamics, which can warn of a trajectory's energy whenever the search jumps to an unrelated structure. A real change of electronic state at a given structure shows against its single point, and is then listed as a doubt."}, "known_errors": ["This sort of step hasn't been checked against measurements. In a related check of 14 measured bonds of H, O, Cl and I atoms to metals, r²SCAN+rVV10 overbound by a mean 12% (28% in the four with a halogen), where RPBE erred by 5%.", "In 25 such steps whose site and path were searched again, from other seeds and harder, the barrier moved by a mean 0.09 eV (16%). It fell by 0.1 to 0.2 eV in four, and rose by 0.1 to 0.5 eV in six. ", "Energies are electronic ones, extrapolated to no smearing, with no zero-point, thermal or entropy terms and no spin–orbit coupling. They hold for this slab and coverage, and the slab's size wasn't varied for this case.", "The adatom stands for one that a step edge, an ion or earlier etching has supplied, and the cost of making it isn't included. Real metals often etch through a thicker reacted layer, or as dimers and trimers, which weren't calculated."], "doubts": ["The leaving molecule has an open shell, for which semilocal DFT without spin–orbit coupling is less sure. That bears only on the energies to the gas."], "reacting_bonds": {"mechanism_searched": "The adatom binds one more Cl, which may also stay bound to the terrace. The path ends at the adsorbed WOCl₂, if that has a minimum, and the desorption is then given only as an energy.", "bonds_to_form": ["W65–Cl70"], "bonds_free_to_break_or_stay": ["W51–Cl70", "W62–Cl70"]}, "outcome": "One saddle was found on the path. The step's largest rise is from the surface before the step to the products apart. At the path's end the new ligand is on 1 terrace atom.", "values": [{"quantity": "barrier", "definition": "The energy of the saddle less that of the surface before the step.", "eV": {"r²SCAN+rVV10": 0.98, "rev-vdW-DF2": 0.9, "RPBE": 0.59}, "agreement": "The slab's 2 methods with dispersion span 0.08 eV, or 8% of r²SCAN+rVV10's value.", "zero_point_term_to_add_eV": {"r²SCAN+rVV10": -0.02}}, {"quantity": "reverse barrier", "definition": "The energy of the saddle less that of the path's end.", "eV": {"r²SCAN+rVV10": 0.3, "rev-vdW-DF2": 0.19, "RPBE": 0.13}, "agreement": "The slab's 2 methods with dispersion span 0.11 eV, or 37% of r²SCAN+rVV10's value.", "zero_point_term_to_add_eV": {"r²SCAN+rVV10": -0.01}}, {"quantity": "largest rise", "definition": "Each method's own largest rise from one state to a later one, between the reactants and the products, among the states that it calculated. In r²SCAN+rVV10 it's from the surface before the step to the products apart.", "eV": {"r²SCAN+rVV10": 5.55, "rev-vdW-DF2": 5.38, "RPBE": 3.42}, "agreement": "The slab's 2 methods with dispersion span 0.17 eV, or 3% of r²SCAN+rVV10's value.", "zero_point_term_to_add_eV": {"r²SCAN+rVV10": -0.04}}, {"quantity": "reaction energy", "definition": "The energy of the products apart less that of the surface before the step. It's negative where the step releases energy. The surface after is the lowest of 3 relaxed forms.", "eV": {"r²SCAN+rVV10": 5.55, "rev-vdW-DF2": 5.38, "RPBE": 3.42}, "agreement": "The slab's 2 methods with dispersion agree on the sign, and span 0.17 eV, or 3% of r²SCAN+rVV10's value. RPBE, without dispersion, has the same sign as r²SCAN+rVV10.", "zero_point_term_to_add_eV": {"r²SCAN+rVV10": -0.04}}, {"quantity": "reaction energy before anything leaves", "definition": "The energy of the path's end less that of the surface before the step. The path's end may not be the adsorbed product's lowest form.", "eV": {"r²SCAN+rVV10": 0.68, "rev-vdW-DF2": 0.71, "RPBE": 0.46}, "agreement": "The slab's 2 methods with dispersion agree on the sign, and span 0.03 eV, or 4% of r²SCAN+rVV10's value. RPBE, without dispersion, has the same sign as r²SCAN+rVV10.", "zero_point_term_to_add_eV": {"r²SCAN+rVV10": 0.0}}, {"quantity": "desorption energy of what leaves", "definition": "The energy of the products apart less that of the path's end. It includes the surface's relaxation afterwards, and no barrier to it was searched for. The path's end may not be the adsorbed product's lowest form.", "eV": {"r²SCAN+rVV10": 4.87, "rev-vdW-DF2": 4.67, "RPBE": 2.96}, "agreement": "The slab's 2 methods with dispersion agree on the sign, and span 0.20 eV, or 4% of r²SCAN+rVV10's value. RPBE, without dispersion, has the same sign as r²SCAN+rVV10.", "zero_point_term_to_add_eV": {"r²SCAN+rVV10": -0.04}}, {"quantity": "reaction energy to the lowest adsorbed product found", "definition": "The energy of the lowest adsorbed product of a separate search, to which no path was calculated, less that of the surface before the step. In it the adatom is on 4 terrace atoms, and has O at 1.87 Å (on 2 terrace atoms), Cl at 2.30 Å (clear of the terrace) and Cl at 2.38 Å (on 1 terrace atom).", "eV": {"r²SCAN+rVV10": 0.16, "rev-vdW-DF2": 0.26, "RPBE": 0.04}, "agreement": "The slab's 2 methods with dispersion agree on the sign, and span 0.10 eV, or 62% of r²SCAN+rVV10's value. RPBE, without dispersion, has the same sign as r²SCAN+rVV10."}, {"quantity": "desorption energy from the lowest adsorbed product found", "definition": "The energy of the products apart less that of this adsorbed product. No barrier to it was searched for.", "eV": {"r²SCAN+rVV10": 5.39, "rev-vdW-DF2": 5.12, "RPBE": 3.39}, "agreement": "The slab's 2 methods with dispersion agree on the sign, and span 0.27 eV, or 5% of r²SCAN+rVV10's value. RPBE, without dispersion, has the same sign as r²SCAN+rVV10."}], "rate_constants": {"about": "log₁₀ of rates in s⁻¹ over one saddle at one site, by harmonic transition-state theory. Each takes its method's energies, and r²SCAN+rVV10's quantum vibrations of the atoms that the zero-point terms cover, with those under 50 cm⁻¹ raised to that. The spread is that of the methods with dispersion. It isn't the whole error, since tunnelling, other paths, anharmonic motion and the other atoms' entropy are left out. None is given where a barrier is too low for the theory, or from a molecule that the method binds by under 3kT. They haven't been checked against measurements, and aren't rates of growth or etching.", "tables": [{"of": "From the surface before the step over the saddle. The products lie above this saddle, so the whole step can be far slower.", "rates": [{"celsius": 25, "log10_per_second": {"r²SCAN+rVV10": -3.4, "rev-vdW-DF2": -2.0, "RPBE": 3.3}, "spread_in_decades": 1.4}, {"celsius": 250, "log10_per_second": {"r²SCAN+rVV10": 3.8, "rev-vdW-DF2": 4.6, "RPBE": 7.5}, "spread_in_decades": 0.8}, {"celsius": 600, "log10_per_second": {"r²SCAN+rVV10": 7.5, "rev-vdW-DF2": 8.0, "RPBE": 9.8}, "spread_in_decades": 0.5}]}, {"of": "Backwards from the path's end over the saddle.", "rates": [{"celsius": 25, "log10_per_second": {"r²SCAN+rVV10": 7.7, "rev-vdW-DF2": 9.6, "RPBE": 10.7}, "spread_in_decades": 1.9}, {"celsius": 250, "log10_per_second": {"r²SCAN+rVV10": 9.9, "rev-vdW-DF2": 11.0, "RPBE": 11.6}, "spread_in_decades": 1.1}, {"celsius": 600, "log10_per_second": {"r²SCAN+rVV10": 11.1, "rev-vdW-DF2": 11.7, "RPBE": 12.1}, "spread_in_decades": 0.6}]}]}, "notes": ["In the surface after the step the other adsorbed Cl atoms are in the lowest arrangement that was relaxed for this record, so the energies to the gas include their rearranging."], "states": {"about": "All of these are r²SCAN+rVV10's, unless a key names another method. An atom's number is its place in the cell, and a bonded neighbour is any atom within about 1.3 times the sum of the covalent radii, which at a saddle can be a mere contact. Energies count from the surface before the step, with any arriving gas far away. An imaginary wavenumber is from DFT's curvature along a direction that the optimiser's model gave, so its size is a lower limit. Atoms' moments are Hirshfeld's. Where a molecule has no bound empty level, its LUMO is a state of its box. A d band's centre is taken from 10 eV below the Fermi level to 5 eV above. The dipole is the whole cell's, and is positive where its positive end is on top.", "in_order": [{"state": "the surface before the step", "is": "a minimum", "energy_eV": 0.0, "lengths_Å": {"W65–Cl70": 4.84, "W51–Cl70": 2.66, "W62–Cl70": 2.57}, "bonded_neighbours_Å": {"W51": "Cl72 2.60, Cl70 2.66, 10 W at 2.66 to 3.23", "W62": "Cl70 2.57, Cl73 2.59, 10 W at 2.72 to 3.16", "W65": "O66 1.84, Cl67 2.37, W64 2.55, W49 2.55, W52 2.79, W61 2.94", "Cl70": "W50 2.46, W62 2.57, W51 2.66"}, "bader_charges_e": {"W51": 0.25, "W62": 0.32, "W65": 0.79, "Cl70": -0.6}, "work_function_eV": 4.62, "d_band_centres_from_the_fermi_level_eV": {"W51": -0.45, "W62": -0.54, "W65": -0.34}, "dipole_e_Å": 0.29}, {"state": "the path's start", "is": "a minimum", "energy_eV": 0.0, "lengths_Å": {"W65–Cl70": 4.85, "W51–Cl70": 2.66, "W62–Cl70": 2.57}}, {"state": "the saddle", "is": "a saddle", "energy_eV": 0.98, "lengths_Å": {"W65–Cl70": 2.58, "W51–Cl70": 4.82, "W62–Cl70": 3.3}, "angles_deg": {"W51–Cl70–W65": 137, "W62–Cl70–W65": 124}, "imaginary_wavenumber_per_cm": 56, "bonded_neighbours_Å": {"W51": "Cl72 2.55, 10 W at 2.65 to 3.19", "W62": "Cl73 2.58, 10 W at 2.68 to 3.15", "W65": "O66 1.83, Cl67 2.32, Cl70 2.58, W64 2.55, W49 2.69, W52 2.84, W61 2.98", "Cl70": "W65 2.58, W61 2.59"}, "bader_charges_e": {"W51": 0.15, "W62": 0.2, "W65": 1.15, "Cl70": -0.61}, "work_function_eV": 5.21, "dipole_e_Å": -0.09, "other_bonds_since_the_reactants": "W61–Cl70 formed, and W50–Cl70 and W61–Cl67 parted"}, {"state": "the path's end", "is": "a minimum", "energy_eV": 0.68, "lengths_Å": {"W65–Cl70": 2.43, "W51–Cl70": 5.78, "W62–Cl70": 3.72}, "bonded_neighbours_Å": {"W51": "Cl72 2.54, 10 W at 2.64 to 3.18", "W62": "Cl73 2.62, 10 W at 2.63 to 3.16", "W65": "O66 1.85, Cl67 2.31, Cl70 2.43, W64 2.48, W52 2.84, W49 2.87, W61 3.01", "Cl70": "W65 2.43, W61 2.52"}, "bader_charges_e": {"W51": 0.15, "W62": 0.16, "W65": 1.23, "Cl70": -0.6}, "work_function_eV": 5.01, "dipole_e_Å": 0.04, "other_bonds_since_the_reactants": "W49–Cl69 and W61–Cl70 formed, and W50–Cl70 and W61–Cl67 parted"}, {"state": "the surface after the step", "is": "a minimum", "bonded_neighbours_Å": {"W51": "Cl71 2.47, 10 W at 2.63 to 3.19", "W62": "Cl72 2.59, 10 W at 2.64 to 3.19"}, "bader_charges_e": {"W51": 0.18, "W62": 0.1}, "work_function_eV": 4.41, "dipole_e_Å": 0.43}, {"state": "the leaving gas", "is": "a molecule of WOCl₂", "lengths_Å": {"W65–Cl70": 2.26}, "bonded_neighbours_Å": {"W65": "O66 1.68, Cl70 2.26, Cl67 2.26", "Cl70": "W65 2.26"}, "bader_charges_e": {"W65": 1.94, "Cl70": -0.55}, "moments_muB": {"molecule": 2.0, "W65": 1.85}, "homo_lumo_gap_eV": {"r²SCAN+rVV10": 1.79}}]}, "structures": {"about": "Positions in Å of the reacting groups and the atoms that hold them, with the vacuum along +z. The minima and saddles are r²SCAN+rVV10's. The slab is periodic in its plane, so two bonded atoms may be printed a cell apart.", "the path's start": "W49 3.64 5.18 12.60; W50 2.75 7.70 12.63; W51 5.38 0.02 12.70; W52 4.55 2.59 12.82; W61 0.94 5.14 12.72; W62 0.01 7.72 12.69; W64 1.81 2.58 12.60; W65 2.79 3.83 14.59; O66 4.29 2.77 14.81; Cl67 0.97 5.12 15.38; Cl70 1.53 8.51 14.61", "the saddle": "W49 3.69 5.18 12.57; W50 2.69 7.71 12.62; W51 5.42 0.02 12.65; W52 4.54 2.61 12.83; W61 1.00 5.17 12.69; W62 0.00 7.73 12.65; W64 1.80 2.60 12.63; W65 2.75 3.80 14.68; O66 4.26 2.78 14.79; Cl67 1.52 3.38 16.60; Cl70 1.70 6.13 14.99", "the path's end": "W49 3.66 5.22 12.65; W50 2.67 7.77 12.60; W51 5.42 0.03 12.65; W52 4.54 2.62 12.82; W61 1.02 5.14 12.77; W62 0.05 7.70 12.66; W64 1.80 2.56 12.61; W65 2.64 3.53 14.73; O66 4.37 2.88 14.77; Cl67 1.76 2.39 16.55; Cl70 1.03 5.26 15.29"}, "run_times": ["search for an adatom's site with the learned potential PET-MAD and D3(BJ), 2 runs (73 atoms): 355 to 529 s each on 16 vCPUs (AMD EPYC, Intel Xeon).", "r²SCAN+rVV10 relaxation, with the learned potential PET-MAD choosing the steps, 10 runs (69 to 73 atoms): 112 to 345 s each on 16 vCPUs (AMD EPYC, Intel Xeon).", "r²SCAN+rVV10 single point, with a search for lower electronic states, 13 runs (69 to 73 atoms): 482 to 1,466 s each on 16 vCPUs (AMD EPYC, Intel Xeon).", "r²SCAN+rVV10 relaxations of a molecule in the DFT code, from several shapes and spins (4 atoms): 764 s on 8 vCPUs (AMD EPYC).", "starts for a second search with the learned potential PET-MAD and D3(BJ), 2 runs (73 atoms): 150 to 204 s each on 8 vCPUs (AMD EPYC, Intel Xeon).", "searches for saddles and their ends with a learned potential, and not DFT, 7 runs (73 atoms): 38 to 107 s each on one shared H100.", "single points on a second search's paths with the learned potential PET-MAD and D3(BJ), 2 runs (73 atoms): 65 to 78 s each on 4 vCPUs (Intel Xeon).", "search for the step's paths with the learned potential PET-MAD and D3(BJ), 2 runs (73 atoms): 1,014 to 1,143 s each on 16 vCPUs (AMD EPYC).", "r²SCAN+rVV10 search for saddles and their ends in the DFT code, with the learned potential PET-MAD choosing the steps (73 atoms): 4,541 s on 16 vCPUs (AMD EPYC).", "relaxations with the learned potential PET-MAD and D3(BJ) (69 atoms): 231 s on 8 vCPUs (AMD EPYC).", "r²SCAN+rVV10 relaxation of a molecule in the DFT code, with the learned potential PET-MAD choosing the steps, 2 runs (4 atoms): 107 to 147 s each on 8 vCPUs (AMD EPYC, Intel Xeon).", "r²SCAN+rVV10 single point of a molecule in the DFT code, with a search for lower electronic states, 2 runs (4 atoms): 108 to 112 s each on 8 vCPUs (AMD EPYC, Intel Xeon).", "rev-vdW-DF2 single point of a molecule in the DFT code, with a search for lower electronic states (4 atoms): 65 s on 8 vCPUs (Intel Xeon).", "RPBE single point of a molecule in the DFT code, with a search for lower electronic states (4 atoms): 31 s on 8 vCPUs (Intel Xeon).", "rev-vdW-DF2 single point, with a search for lower electronic states, 2 runs (73 atoms): 417 to 449 s each on 16 vCPUs (Intel Xeon).", "RPBE single point, with a search for lower electronic states, 2 runs (73 atoms): 258 to 277 s each on 16 vCPUs (AMD EPYC).", "rev-vdW-DF2 single points on 3 structures in the DFT code, with a search for lower electronic states (73 atoms): 899 s on 16 vCPUs (AMD EPYC).", "RPBE single points on 3 structures in the DFT code, with a search for lower electronic states (73 atoms): 1,484 s on 16 vCPUs (Intel Xeon).", "r²SCAN+rVV10 force constants by finite differences in the DFT code, 4 runs (69 to 73 atoms): 644 to 3,095 s each on 16 vCPUs (AMD EPYC, Intel Xeon).", "r²SCAN+rVV10 force constants by finite differences in the DFT code (4 atoms): 235 s on 8 vCPUs (Intel Xeon).", "search for paths from an adatom's other sides with the learned potential PET-MAD and D3(BJ) (73 atoms): 1,274 s on 16 vCPUs (AMD EPYC).", "relaxations with a learned potential, and not DFT (73 atoms): 1 s on one shared H100."]}